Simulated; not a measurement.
{"formula": "Sr4YTi3O12", "space_group": "Im-3m", "property": "electric field gradients and quadrupole couplings", "method": {"name": "r²SCAN", "program": "dft", "known_error": "In our tests on 74 crystals, none a known magnet or with a U, 83 quadrupole couplings lay typically 10% from the measured ones, but small ones can be far off, and in four salts with nearly degenerate d orbitals Fe's Mössbauer splittings were mostly 1.6 to 3 times too large."}, "notes": ["The gradients are for atoms at rest. Vzz is the tensor's principal value of largest size. A coupling is the size of eQVzz/h, for the isotope's tabulated quadrupole moment Q (Stone, IAEA, INDC(NDS)-0833, 2021). A site's number counts its element's sites in the structure's order.", "The gradients are those of the magnetic state, whose order, uneven filling of the orbitals or slight distortion can give a site a gradient or an asymmetry that the structure's symmetry forbids. Where it makes a site's atoms differ, the largest is given. An NQR line leaves out the hyperfine field of that order, which would split it.", "The remaining notes are on the crystal's structure and ground state.", "Without a U, r²SCAN can turn an insulating oxide or halide with moments into a metal.", "r²SCAN can give a metal moments that are too large, or that the real one lacks, and can choose the wrong order."], "caution": "Some of these results are doubtful; see the notes after them.", "values": {"sites": {"Sr": {"Vzz_1e21_V_per_m2": 2.01, "asymmetry": 0.0, "isotope": "87Sr", "quadrupole_coupling_size_MHz": 14.8, "highest_NQR_line_MHz": 2.47}, "Y": {"Vzz_1e21_V_per_m2": 0.0}, "Ti": {"Vzz_1e21_V_per_m2": -9.21, "asymmetry": 0.0, "Vzz_axis": "along ⟨100⟩ (towards a neighbouring O)", "isotope": "49Ti", "quadrupole_coupling_size_MHz": 55.0, "highest_NQR_line_MHz": 11.8}, "O1": {"Vzz_1e21_V_per_m2": 0.71, "asymmetry": 0.0, "isotope": "17O", "quadrupole_coupling_size_MHz": 0.437, "highest_NQR_line_MHz": 0.131}, "O2": {"Vzz_1e21_V_per_m2": -3.58, "asymmetry": 0.0, "isotope": "17O", "quadrupole_coupling_size_MHz": 2.22, "highest_NQR_line_MHz": 0.665}}}, "structure": {"cell": {"a": 8.044}, "sites": [["Sr", "8c", 0.25, 0.25, 0.25], ["Y", "2a", 0, 0, 0], ["Ti", "6b", 0, 0.5, 0.5], ["O", "12d", 0.25, 0, 0.5], ["O", "12e", 0.2674, 0, 0]], "relaxed_in": "r²SCAN", "starting_structure": "a calculated one from the Alexandria database"}, "ground_state": {"method": "r²SCAN", "program": "dft", "energy_above_hull_meV_per_atom": 99, "magnetic_order": "ferromagnetic", "kind_of_order_is_decided_in_this_method": false}, "notes_on_the_results": {"notes": ["Among the atoms of Ti, Vzz lies along 3 different directions.", "At Sr, O1 and O2, a coarser mesh of k-points may change the gradient by up to a quarter, or by 0.04 × 10²¹ V/m² where it is small.", "The remaining notes are on the crystal's structure and ground state.", "The magnetic order is undecided, since the lowest states are too close to rank with confidence.", "The ground state's Fermi level lies about 0.2 eV below a gap of about 2.7 eV, with 1 hole between them for every 20 atoms. A functional without exact exchange, or a high symmetry, can spread out a carrier that the real crystal traps."]}, "run_times": {"this_property": ["r²SCAN single point with electric field gradients, 2 runs (20 atoms, spin-polarised): 18 s (7×7×7 k-mesh) and 26 s (9×9×9 k-mesh) on 16 vCPUs (Intel Xeon)."]}}